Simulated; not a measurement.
{"formula": "CaY2Se4", "space_group": "P2/m", "property": "relaxed structure and formation energy", "method": {"name": "r²SCAN+rVV10", "program": "dft"}, "notes": ["A learned potential took the relaxation's first steps, and DFT finished it. No distortion of lower symmetry was looked for, except any that an order of spins or orbitals brings, so the crystal may be unstable against one.", "The hull is built from a list of measured and predicted phases of these elements, in the same method. Most of those were relaxed by a learned potential and then loosely by DFT, which in a few left the potential's cell as it was.", "In our tests the cohesive energies of 22 transition metals missed by 0.4 eV per atom on average, and a compound carries its elements' errors in proportion.", "A label such as Y1 counts that element's sites, in the structure's order.", "The formation energy is relative to fcc Ca, hcp Y (ferromagnetic in r²SCAN+rVV10, unlike the real metal; the moments lower that metal by about 40 meV per Y atom) and trigonal Se.", "The gap in r²SCAN+rVV10 is typically 20 to 30% too narrow, by our tests."], "structure": {"cell": {"a": 7.016, "b": 4.116, "c": 7.132, "beta": 108.1}, "sites": [["Ca", "1a", 0, 0, 0], ["Y", "1f", 0, 0.5, 0.5], ["Y", "1g", 0.5, 0, 0.5], ["Se", "2m", 0.2419, 0, 0.7342], ["Se", "2n", 0.258, 0.5, 0.2563]], "relaxed_in": "r²SCAN+rVV10", "before_relaxation": {"source": "a calculated one, made by putting other elements into a structure from the Materials Project or the Crystallography Open Database and relaxing it with the learned potential PET-OMat", "space_group": "P2/m", "cell": {"a": 7.055, "b": 4.143, "c": 7.238, "beta": 107.94}, "sites": [["Ca", "1a", 0, 0, 0], ["Y", "1f", 0, 0.5, 0.5], ["Y", "1g", 0.5, 0, 0.5], ["Se", "2m", 0.241, 0, 0.7313], ["Se", "2n", 0.2586, 0.5, 0.2588]]}}, "values": {"formation_energy_eV_per_atom": -2.219, "energy_above_hull_meV_per_atom": 17, "cohesive_energy_eV_per_atom": 5.32, "band_gap_eV": 1.47, "gap_is_direct": true, "least_direct_gap_eV": 1.47, "density_g_per_cm3": 4.53, "volume_Å3_per_atom": 27.97, "magnetic_order": "none", "dimensions_of_bonding": 3, "is_polar": false, "nearest_neighbours_Å": {"Y–Se": 2.82, "Ca–Se": 2.91}, "neighbours": {"Ca": "6 Se (2 at 2.91 and 4 at 2.97 Å) [CaSe₆ octahedron]", "Y1": "6 Se (4 at 2.85 and 2 at 2.87 Å) [YSe₆ octahedron]", "Y2": "6 Se (2 at 2.82 and 4 at 2.88 Å) [YSe₆ octahedron]", "Se1": "3 Y (1 at 2.82 and 2 at 2.85 Å) and 1 Ca at 2.91 Å", "Se2": "3 Y (1 at 2.87 and 2 at 2.88 Å) and 2 Ca at 2.97 Å"}, "lowest_mixture_of_other_formulas": [{"formula": "Y2Se3", "space_group": "Fddd", "share_of_atoms": 0.714, "formation_energy_eV_per_atom": -2.192, "structure_is_from": "the Materials Project"}, {"formula": "CaSe", "space_group": "Fm-3m", "share_of_atoms": 0.286, "formation_energy_eV_per_atom": -2.337, "structure_is_from": "the Materials Project"}], "energy_above_that_mixture_meV_per_atom": 15}, "measured": ["Measured on CaY2Se4 (Yb3Se4 type): density 4.47 g/cm³ (X-ray)."], "notes_on_the_results": {"notes": ["Through its 6 Se, Ca shares edges with 2 Ca and 6 Y, and corners with 6 Y. Through its 6 Se, Y1 shares edges with 4 Ca and 6 Y. Through its 6 Se, Y2 shares edges with 2 Ca and 6 Y, and corners with 6 Ca.", "The crystal lies 17 meV per atom above another structure of this formula, one built by analogy with a form of CaY₂S₄, in space group Pnma. That structure has a formation energy of −2.236 eV per atom and 26.6 Å³ per atom, and is listed with 28 atoms in its primitive cell. On its own mesh of k-points, that structure's gap is 1.5 eV in r²SCAN+rVV10.", "The relaxed crystal is itself among the listed phases, one built by analogy.", "No moments survive from a start with parallel spins.", "The band gap is direct, at Γ."], "on_the_method": {"known_error": "On compounds with a large volume per atom in our tests, it missed measured formation enthalpies by 0.06 eV per atom and volumes by 1.7% on average. Its competing phases and elements may have used any of our builds. Put on one zero, their energies agreed within 0.13 meV per atom in nine of ten, but about one magnetic run in fifty ended in another state."}}, "run_times": {"relaxation_and_ground_state": ["The learned potential PET-MAD, first guess at the structure, which DFT may not use (7 atoms): 11 s on 4 vCPUs (AMD EPYC).", "r²SCAN+rVV10 single point, 2 runs (7 atoms): 14 s (54 k-points, spin-polarised) and 17 s (210 k-points) on 4 vCPUs (AMD EPYC).", "r²SCAN+rVV10 relaxation (7 atoms, 54 k-points, 5 steps): 14 s on 4 vCPUs (AMD EPYC).", "r²SCAN+rVV10 single point with band energies (7 atoms, 54 k-points, bands at 114 k-points): 7 s on 16 vCPUs (AMD EPYC).", "r²SCAN+rVV10 single point with band energies (7 atoms, 54 k-points, bands at 5 k-points): 7 s on 4 vCPUs (AMD EPYC).", "Together these used 6.1 vCPU-minutes."]}}